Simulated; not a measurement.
{"formula": "Li3In2(PO4)3", "space_group": "R-3", "property": "electronic permittivity and Born charges", "method": {"name": "HSE06 perturbation theory, with the ions held, on the structure from r²SCAN", "program": "dft", "known_error": "In our tests of HSE06 on 19 crystals without moments, the electronic permittivity was typically 2% from the measured one, and at worst 35% too low."}, "notes": ["The indices and the reflectance, at normal incidence, hold well below the gap and above the vibrations, and the polarisability is by Clausius and Mossotti's relation. A single permittivity is a mean over directions, and the single index and the reflectance follow from the mean electronic permittivity. The principal indices are listed lowest first, and the birefringence is their spread.", "Tensors have x along a and y in the plane of a and b, and a Born tensor is that of the atom at its site's listed position, with a row for each direction of the field. An element's sites are numbered in the structure's order.", "The structure's stability wasn't tested in HSE06.", "The remaining notes are on the crystal's structure and ground state.", "The gap in r²SCAN is typically 20 to 30% too narrow, by our tests."], "structure": {"cell": {"a": 8.535, "c": 23.322}, "sites": [["Li", "18f", 0.0193, 0.3781, 0.2137], ["In", "6c", 0, 0, 0.1544], ["In", "6c", 0, 0, 0.3539], ["P", "18f", 0.0007, 0.7033, 0.2489], ["O", "18f", 0.0051, 0.7988, 0.3033], ["O", "18f", 0.0652, 0.8388, 0.5878], ["O", "18f", 0.0783, 0.5684, 0.8654], ["O", "18f", 0.0931, 0.5645, 0.563]], "relaxed_in": "r²SCAN", "starting_structure": "a calculated one from the Materials Project"}, "values": {"electronic_permittivity": 2.58, "refractive_index": 1.61, "principal_refractive_indices": [1.598, 1.609, 1.609], "birefringence": 0.011, "reflectance_below_the_gap": 0.054, "electronic_polarisability_Å3_per_formula_unit": 20.2, "electronic_permittivity_tensor": [[2.59, 0, 0], [0, 2.59, 0], [0, 0, 2.55]], "born_charges_e": [{"site": "Li", "mean": 1.06, "tensor": [[1.08, -0.09, 0.05], [-0.03, 1.13, 0.1], [0.09, 0.07, 0.98]]}, {"site": "In1", "mean": 3.38, "tensor": [[3.54, 0.29, 0], [-0.29, 3.54, 0], [0, 0, 3.06]]}, {"site": "In2", "mean": 3.62, "tensor": [[3.51, 0.21, 0], [-0.21, 3.51, 0], [0, 0, 3.85]]}, {"site": "P", "mean": 3.51, "tensor": [[3.4, -0.5, 0.1], [0.35, 3.57, 0.25], [0.5, 0.04, 3.56]]}, {"site": "O1", "mean": -1.66, "tensor": [[-1.25, 0.39, 0.43], [0.29, -1.59, -0.79], [0.29, -0.71, -2.16]]}, {"site": "O2", "mean": -1.75, "tensor": [[-1.29, 0.17, 0.3], [0.1, -2.59, -0.33], [0.3, -0.54, -1.38]]}, {"site": "O3", "mean": -1.74, "tensor": [[-1.79, 0.29, 0.64], [0.14, -1.47, -0.2], [0.63, -0.24, -1.96]]}, {"site": "O4", "mean": -1.75, "tensor": [[-2.52, 0.3, 0.66], [0.04, -1.38, -0.02], [0.76, -0.13, -1.35]]}]}, "ground_state": {"method": "r²SCAN", "program": "dft", "energy_above_hull_meV_per_atom": 8, "magnetic_order": "none"}, "run_times": {"this_property": ["HSE06 single point (40 atoms, 9 k-points): 20 s on 16 vCPUs (Intel Xeon).", "HSE06 DFPT permittivity and Born charges with their ground state (40 atoms, 9 k-points, further k-points of its own for the field's response): 2.2 min on 32 vCPUs (Intel Xeon).", "Together these used 77 vCPU-minutes."]}}